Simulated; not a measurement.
{"material": "amorphous Sn₀.₆Zn₀.₄O₁.₆ on Si", "family": "amorphous insulators on silicon, germanium and other cubic channels", "design": {"channel": "Si", "host": "Sn", "guest": "Zn", "share": 0.4, "nitrogen": 0}, "what": "one cell of amorphous Sn₀.₆Zn₀.₄O₁.₆", "formula": "Sn27Zn18O72", "method": "Quenched from the melt with the learned potential PET-MAD, which also gave the vibrations, and relaxed with its cell in r²SCAN (our DFT code). The gap with vibrations is from one snapshot, so its difference from the gap at rest is noisy. A gap is at Γ. It passes over one filled level for every 20 anions, and up to as many empty ones that are spread over fewer than ten atoms. The optical permittivity is from r²SCAN in VASP.", "check_against_measurements": {"summary": "This method failed its check, against internal photoemission from one group on 12 channels and photoemission from seven groups on silicon. Between channels, a change in the insulator's conduction edge over the channel's valence edge was 0.68 eV off (root mean square), where 0.5 was allowed and predicting no change gives 0.70. A change of insulator was 0.69 eV off for electrons, against 0.64, and 0.87 for holes, against 0.92. Without silica, both were about twice as far off as predicting no change. Against internal photoemission, the conduction edges of insulators other than silica lay 0.5 eV too low on silicon, on average, and 0.5 eV too high on germanium. Barriers for holes were 0.7 eV too high on average, and Al₂O₃'s and HfO₂'s on silicon 0.9 to 2.3 eV too high. Nine of the alloy channels weren't compared, SiGe among them. The channel's gap, which the barrier for electrons subtracts, is unchecked, as are the density, the permittivity and the bonds.", "properties": {}}, "caveats": ["By our own rule, a cell is partly crystallised if its cations' strongest Bragg peak is over half a perfect crystal's. Glassy ones have 0.15 to 0.4 of it, and some lie between.", "The hybrid's gaps of these glasses can miss those of real films by about 2 eV either way. Silica's is 9.9 eV against a measured 8.9 (Afanas'ev and Stesmans, 2000)."], "quench_ps": 14.7, "partly_crystallised": false, "density_g_cm3": 5.956, "optical_permittivity_zz": 4.161, "gap_ev": {"r2scan": 1.277, "hse06": 2.409, "dielectric_dependent_pbe0": 3.044, "dielectric_dependent_pbe0_with_vibrations": 2.906}, "cations": {"Sn": {"anions_around": 5.519, "median_bond_angstrom": 2.054}, "Zn": {"anions_around": 4.111, "median_bond_angstrom": 1.979}}, "largest_force_left_ev_angstrom": 0.037, "structure_from_learned_potential": {"lattice_angstrom": [[11.592, 0.0, 0.0], [0.0, 11.592, 0.0], [0.0, 0.0, 11.592]], "sites_fractional": [["O", 0.2736, 0.9568, 0.1364], ["O", 0.3563, 0.874, 0.903], ["O", 0.5124, 0.1885, 0.3632], ["O", 0.1131, 0.9477, 0.9414], ["O", 0.3859, 0.4235, 0.6971], ["O", 0.0235, 0.4917, 0.0531], ["O", 0.3892, 0.3114, 0.0667], ["Zn", 0.9812, 0.0336, 0.3732], ["O", 0.8818, 0.4228, 0.2595], ["O", 0.2, 0.9393, 0.7109], ["O", 0.8948, 0.3345, 0.8776], ["O", 0.8644, 0.4394, 0.49], ["O", 0.9498, 0.0526, 0.0735], ["O", 0.8776, 0.6576, 0.9318], ["Sn", 0.4859, 0.4476, 0.01], ["O", 0.2762, 0.1554, 0.272], ["Zn", 0.3064, 0.5452, 0.7848], ["Sn", 0.0209, 0.8054, 0.9277], ["O", 0.0071, 0.2005, 0.3829], ["Zn", 0.1337, 0.9401, 0.559], ["O", 0.8538, 0.8888, 0.9409], ["Zn", 0.2464, 0.2994, 0.9648], ["Zn", 0.2539, 0.5068, 0.2713], ["Sn", 0.0146, 0.3103, 0.7416], ["Zn", 0.8951, 0.2764, 0.4811], ["O", 0.7159, 0.7835, 0.1546], ["Sn", 0.336, 0.8397, 0.7274], ["O", 0.9669, 0.9638, 0.5249], ["O", 0.6334, 0.3261, 0.0001], ["Sn", 0.9094, 0.8193, 0.5916], ["Sn", 0.129, 0.051, 0.0851], ["Sn", 0.9036, 0.5586, 0.3776], ["O", 0.7631, 0.1376, 0.9139], ["O", 0.7169, 0.5836, 0.3489], ["Zn", 0.8414, 0.4703, 0.6469], ["Zn", 0.0702, 0.6349, 0.7315], ["Sn", 0.1761, 0.2298, 0.4024], ["O", 0.5036, 0.5836, 0.495], ["O", 0.859, 0.2863, 0.6578], ["O", 0.9457, 0.7741, 0.7619], ["Zn", 0.0934, 0.7173, 0.2549], ["O", 0.5776, 0.4534, 0.1782], ["Sn", 0.7285, 0.0969, 0.2917], ["O", 0.5952, 0.2575, 0.75], ["O", 0.8755, 0.2799, 0.1014], ["Sn", 0.6684, 0.6297, 0.5105], ["O", 0.572, 0.0812, 0.5757], ["O", 0.0913, 0.0088, 0.2482], ["O", 0.5146, 0.0838, 0.9054], ["Zn", 0.4847, 0.0392, 0.4305], ["Sn", 0.581, 0.8831, 0.2089], ["Sn", 0.2673, 0.3067, 0.6587], ["Sn", 0.9257, 0.1831, 0.965], ["O", 0.4058, 0.9072, 0.3609], ["O", 0.3849, 0.4032, 0.2931], ["O", 0.9915, 0.801, 0.1002], ["O", 0.2026, 0.5731, 0.6509], ["Zn", 0.437, 0.4314, 0.4464], ["O", 0.5502, 0.4978, 0.8578], ["O", 0.8406, 0.6774, 0.5188], ["Sn", 0.7803, 0.7727, 0.837], ["Sn", 0.4183, 0.2467, 0.2301], ["O", 0.493, 0.8725, 0.0657], ["O", 0.3229, 0.7806, 0.5626], ["O", 0.6732, 0.2242, 0.1921], ["O", 0.2013, 0.6241, 0.1702], ["Sn", 0.7378, 0.3805, 0.1432], ["Sn", 0.3885, 0.0077, 0.0128], ["O", 0.5901, 0.7874, 0.5072], ["O", 0.6908, 0.5429, 0.6634], ["O", 0.5092, 0.6236, 0.0545], ["O", 0.2068, 0.0555, 0.4605], ["O", 0.5257, 0.7289, 0.2754], ["Zn", 0.6145, 0.9083, 0.6174], ["O", 0.3945, 0.6893, 0.7932], ["Sn", 0.851, 0.9083, 0.1178], ["O", 0.6959, 0.0095, 0.1209], ["Zn", 0.928, 0.4985, 0.9088], ["O", 0.6168, 0.7817, 0.8535], ["O", 0.6217, 0.974, 0.3455], ["Zn", 0.1839, 0.5755, 0.0176], ["O", 0.1285, 0.6771, 0.8896], ["O", 0.5652, 0.372, 0.5409], ["O", 0.023, 0.1501, 0.8223], ["Zn", 0.9102, 0.6296, 0.1059], ["O", 0.2583, 0.1165, 0.9646], ["Sn", 0.477, 0.7449, 0.9381], ["O", 0.4836, 0.1051, 0.1289], ["O", 0.976, 0.4921, 0.7422], ["Sn", 0.6272, 0.1519, 0.0259], ["O", 0.0749, 0.7633, 0.5907], ["Sn", 0.1857, 0.6659, 0.5014], ["O", 0.3327, 0.1606, 0.7228], ["O", 0.304, 0.31, 0.49], ["O", 0.7595, 0.8549, 0.6778], ["O", 0.0754, 0.575, 0.4071], ["O", 0.1777, 0.3396, 0.8102], ["O", 0.7624, 0.5456, 0.0946], ["Sn", 0.0186, 0.3587, 0.1692], ["Sn", 0.4358, 0.7361, 0.4314], ["Zn", 0.7577, 0.2464, 0.7844], ["Sn", 0.6373, 0.6201, 0.1928], ["O", 0.4756, 0.9381, 0.7076], ["Sn", 0.4945, 0.1121, 0.7316], ["O", 0.0933, 0.2353, 0.0571], ["O", 0.3136, 0.4876, 0.9475], ["Zn", 0.1685, 0.0595, 0.8202], ["O", 0.1463, 0.366, 0.2814], ["O", 0.765, 0.1809, 0.4326], ["O", 0.1675, 0.8149, 0.3737], ["Zn", 0.6203, 0.2295, 0.495], ["Sn", 0.5576, 0.4268, 0.704], ["O", 0.3117, 0.6184, 0.3938], ["O", 0.1069, 0.2718, 0.5978], ["Sn", 0.2447, 0.9619, 0.3143], ["O", 0.9283, 0.679, 0.2622], ["O", 0.8528, 0.9778, 0.28]]}, "structure_after_r2scan": {"lattice_angstrom": [[11.76, -0.085, -0.123], [-0.085, 11.222, 0.065], [-0.123, 0.065, 11.693]], "sites_fractional": [["O", 0.2745, 0.954, 0.1354], ["O", 0.3544, 0.873, 0.9005], ["O", 0.512, 0.2012, 0.3726], ["O", 0.113, 0.9404, 0.9416], ["O", 0.3866, 0.4218, 0.7032], ["O", 0.0191, 0.4914, 0.057], ["O", 0.3996, 0.3036, 0.0653], ["Zn", 0.99, 0.0292, 0.3682], ["O", 0.8835, 0.4245, 0.2587], ["O", 0.1986, 0.9399, 0.7089], ["O", 0.8959, 0.3312, 0.8784], ["O", 0.8643, 0.4359, 0.4915], ["O", 0.9524, 0.0438, 0.073], ["O", 0.8718, 0.6535, 0.9272], ["Sn", 0.4904, 0.4462, 0.0106], ["O", 0.2868, 0.1554, 0.2715], ["Zn", 0.3022, 0.5396, 0.7904], ["Sn", 0.0135, 0.7984, 0.9268], ["O", 0.0124, 0.2056, 0.3724], ["Zn", 0.1363, 0.9416, 0.5558], ["O", 0.8492, 0.887, 0.941], ["Zn", 0.2473, 0.3035, 0.9639], ["Zn", 0.2628, 0.5119, 0.2654], ["Sn", 0.0113, 0.3064, 0.7432], ["Zn", 0.9102, 0.2714, 0.4854], ["O", 0.7109, 0.7853, 0.1589], ["Sn", 0.3345, 0.8413, 0.726], ["O", 0.9709, 0.9679, 0.5238], ["O", 0.6373, 0.3281, 0.0013], ["Sn", 0.9115, 0.8222, 0.595], ["Sn", 0.1296, 0.0473, 0.081], ["Sn", 0.9, 0.5615, 0.3812], ["O", 0.7594, 0.1327, 0.9146], ["O", 0.7137, 0.5825, 0.353], ["Zn", 0.8351, 0.4664, 0.6459], ["Zn", 0.0746, 0.6291, 0.7265], ["Sn", 0.1822, 0.2329, 0.3906], ["O", 0.5043, 0.5832, 0.4939], ["O", 0.8565, 0.2786, 0.6588], ["O", 0.944, 0.7809, 0.762], ["Zn", 0.0899, 0.7139, 0.2591], ["O", 0.5789, 0.4487, 0.1801], ["Sn", 0.7421, 0.0968, 0.2904], ["O", 0.5955, 0.2625, 0.7592], ["O", 0.8721, 0.2711, 0.1052], ["Sn", 0.6671, 0.635, 0.5101], ["O", 0.5759, 0.0874, 0.5808], ["O", 0.0973, 0.0117, 0.2448], ["O", 0.5074, 0.0899, 0.9061], ["Zn", 0.495, 0.0428, 0.433], ["Sn", 0.5787, 0.8912, 0.204], ["Sn", 0.2565, 0.3169, 0.6556], ["Sn", 0.9219, 0.1772, 0.966], ["O", 0.4059, 0.9123, 0.3655], ["O", 0.388, 0.406, 0.2912], ["O", 0.9885, 0.7924, 0.0975], ["O", 0.2022, 0.5572, 0.647], ["Zn", 0.4395, 0.4233, 0.4466], ["O", 0.5474, 0.505, 0.8601], ["O", 0.8383, 0.682, 0.517], ["Sn", 0.7779, 0.7716, 0.8318], ["Sn", 0.4299, 0.248, 0.2298], ["O", 0.4951, 0.872, 0.0596], ["O", 0.3223, 0.7794, 0.5636], ["O", 0.6703, 0.2247, 0.1978], ["O", 0.1982, 0.6304, 0.1695], ["Sn", 0.7402, 0.3806, 0.1452], ["Sn", 0.3855, 0.008, 0.0119], ["O", 0.5877, 0.7947, 0.5082], ["O", 0.6909, 0.5493, 0.6657], ["O", 0.5081, 0.6239, 0.0556], ["O", 0.2063, 0.0597, 0.4559], ["O", 0.5234, 0.7327, 0.2765], ["Zn", 0.6141, 0.9141, 0.6232], ["O", 0.3935, 0.6863, 0.7907], ["Sn", 0.8494, 0.9, 0.1171], ["O", 0.7022, 0.0114, 0.1191], ["Zn", 0.9336, 0.4983, 0.9062], ["O", 0.6174, 0.7854, 0.8513], ["O", 0.6241, 0.9805, 0.3408], ["Zn", 0.1823, 0.5764, 0.0197], ["O", 0.1206, 0.6683, 0.8878], ["O", 0.5648, 0.3705, 0.5482], ["O", 0.0182, 0.143, 0.8256], ["Zn", 0.9108, 0.6226, 0.1116], ["O", 0.2561, 0.1186, 0.9626], ["Sn", 0.4799, 0.7441, 0.9325], ["O", 0.4891, 0.095, 0.1336], ["O", 0.9719, 0.4909, 0.7392], ["Sn", 0.6268, 0.1494, 0.0243], ["O", 0.0731, 0.7554, 0.5934], ["Sn", 0.1854, 0.6632, 0.5014], ["O", 0.3302, 0.166, 0.7147], ["O", 0.2938, 0.3232, 0.4898], ["O", 0.7595, 0.855, 0.674], ["O", 0.0717, 0.5744, 0.4059], ["O", 0.1743, 0.342, 0.8088], ["O", 0.7581, 0.5516, 0.0999], ["Sn", 0.0161, 0.353, 0.1721], ["Sn", 0.4347, 0.7385, 0.4325], ["Zn", 0.7566, 0.2394, 0.7818], ["Sn", 0.6337, 0.6212, 0.1983], ["O", 0.4739, 0.9408, 0.7079], ["Sn", 0.4894, 0.1199, 0.7301], ["O", 0.091, 0.2336, 0.0572], ["O", 0.3105, 0.4831, 0.9537], ["Zn", 0.1643, 0.057, 0.8203], ["O", 0.1526, 0.3683, 0.2713], ["O", 0.7737, 0.181, 0.4325], ["O", 0.166, 0.8175, 0.377], ["Zn", 0.6352, 0.2359, 0.4938], ["Sn", 0.5552, 0.4326, 0.7068], ["O", 0.3093, 0.6198, 0.3948], ["O", 0.0967, 0.2719, 0.5997], ["Sn", 0.2488, 0.9647, 0.3127], ["O", 0.9234, 0.6862, 0.2663], ["O", 0.8589, 0.9719, 0.2786]]}, "run_times": ["r²SCAN and HSE06 on the channel's crystal in our DFT code (8 atoms): 26 s on 16 vCPUs (Intel Xeon).", "melt, quench and vibrations of the glass with PET-MAD, 6 runs (117 atoms): 1,052 to 2,542 s each on 4 vCPUs (AMD EPYC, Intel Xeon).", "r²SCAN relaxation of the glass in our DFT code, 6 runs (117 atoms): 129 to 874 s each on 16 vCPUs (AMD EPYC, Intel Xeon).", "levels of the glass in our DFT code, once with HSE06 and twice with dielectric-dependent PBE0, 6 runs (117 atoms): 450 to 841 s each on 16 vCPUs (AMD EPYC, Intel Xeon).", "melt and quench of the insulator on the channel with PET-MAD, 10 runs (234 atoms): 573 to 1,590 s each on 16 vCPUs (AMD EPYC, Intel Xeon).", "r²SCAN relaxation of the stack in our DFT code, 10 runs (234 atoms): 119 to 229 s each on 16 vCPUs (AMD EPYC, Intel Xeon)."]}